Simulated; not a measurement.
{"material": "amorphous Hf₅₅Ta₂₇Si₁₈ oxide", "nominal_atomic_percent": {"Hf": 17.54, "O": 68.1, "Si": 5.74, "Ta": 8.61}, "how_its_cells_were_made": "The learned potential PET-MAD-S 1.6 cooled 6 melts of about 100 atoms (starting temperature 4200 to 4500 K) at 92 to 99 K/ps, with its pressure corrected to DFT's, to 45% of their starting temperature, and then to 300 K in a few ps. VASP, in r²SCAN+rVV10 without spin, then relaxed each glass's atoms and volume at 0 K. Springs kept the hot anions from pairing. So fast a quench leaves more disorder than a real glass has, and the composition may really crystallise or unmix.", "cell": "Number 2 of 6. One cell's values scatter about the glass's.", "atoms_in_the_cell": {"Hf": 17, "O": 66, "Si": 6, "Ta": 8}, "structure": {"method": "A learned potential's quench, last relaxed in r²SCAN+rVV10 by our DFT code.", "cubic_cell_side_angstrom": 10.814, "positions_angstrom": {"Hf": [[4.11, 0.07, 3.51], [7.37, 2.5, 6.77], [4.74, 2.33, 10.01], [9.47, 3.64, 10.02], [1.74, 5.45, 6.16], [7.04, 0.4, 9.18], [3.97, 2.43, 6.7], [1.48, 5.88, 1.09], [4.28, 3.52, 2.62], [9.37, 4.45, 5.22], [7.01, 5.12, 8.64], [4.77, 6.0, 0.14], [0.88, 10.47, 2.88], [6.08, 5.35, 5.38], [7.63, 4.38, 2.19], [1.59, 10.26, 6.18], [10.74, 0.48, 9.25]], "O": [[7.65, 1.16, 5.2], [7.74, 4.77, 6.66], [1.02, 7.1, 9.21], [4.25, 7.96, 3.87], [6.85, 10.06, 0.17], [0.65, 3.91, 4.91], [9.33, 2.7, 6.12], [10.47, 5.81, 6.31], [6.43, 7.3, 5.05], [5.65, 4.96, 1.57], [1.63, 0.61, 10.22], [0.04, 9.24, 9.4], [8.39, 6.13, 1.79], [0.03, 0.32, 7.23], [5.74, 1.71, 8.11], [0.78, 1.76, 2.76], [7.48, 4.65, 4.21], [3.26, 6.53, 1.9], [2.27, 4.19, 2.38], [9.13, 7.57, 7.87], [2.5, 8.99, 10.49], [10.73, 0.13, 4.7], [9.13, 5.55, 9.5], [10.53, 10.43, 1.18], [2.71, 10.6, 1.75], [2.19, 9.33, 7.88], [2.85, 5.19, 10.41], [0.58, 8.38, 6.0], [5.6, 6.0, 7.34], [8.93, 0.48, 10.1], [8.58, 8.75, 2.31], [8.53, 3.34, 0.79], [10.67, 7.13, 0.67], [3.2, 2.76, 8.66], [6.43, 9.45, 8.57], [5.44, 4.34, 9.61], [2.99, 0.82, 6.36], [9.22, 6.79, 4.41], [3.84, 2.85, 0.82], [7.92, 3.27, 8.74], [0.5, 4.3, 0.16], [8.78, 9.38, 5.8], [5.68, 3.31, 5.97], [6.79, 6.47, 10.07], [2.99, 6.49, 7.3], [9.48, 3.72, 3.22], [2.36, 10.09, 4.27], [8.54, 8.43, 10.44], [6.49, 1.72, 0.03], [8.28, 0.76, 7.63], [2.98, 3.93, 6.12], [5.43, 10.01, 4.72], [4.63, 7.5, 9.18], [8.01, 0.73, 2.01], [0.17, 2.51, 9.25], [4.18, 0.36, 10.25], [0.24, 5.63, 2.64], [6.28, 2.71, 2.47], [0.31, 8.51, 2.98], [3.96, 2.01, 3.9], [1.18, 4.64, 8.1], [5.25, 7.9, 0.73], [4.62, 8.35, 6.56], [5.37, 0.31, 2.05], [2.24, 6.36, 4.46], [4.54, 5.28, 3.94]], "Si": [[1.6, 8.64, 9.18], [4.4, 7.15, 7.62], [6.54, 1.32, 1.66], [3.53, 6.56, 3.53], [2.83, 10.57, 0.1], [5.29, 8.45, 5.07]], "Ta": [[1.78, 3.77, 9.49], [9.91, 7.34, 9.64], [9.73, 7.71, 6.06], [9.77, 7.21, 2.6], [8.71, 10.09, 1.03], [9.21, 0.4, 5.86], [6.38, 8.37, 10.15], [0.58, 3.55, 3.1]]}}, "density": {"method": "The volume that VASP's r²SCAN+rVV10 gave after the learned potential's quench.", "known_error": "It was 4% from the measured density (root mean square) in 45 oxide glasses and dense films.", "g_per_cm3": 7.49}, "thermal_conductivity": {"method": "Calculated by the harmonic theory of Allen and Feldman, in r²SCAN+rVV10 without spin, by our plane-wave PAW DFT code. That relaxed the cell's atoms again at its volume, to 0.003 eV/Å, and found its force constants by perturbation theory, at 500 eV and Γ. They were interpolated to 4×4×4 wavevectors, with the long-ranged forces of the Born charges. A mode's diffusivity sums its couplings to the others by the heat flux, and we gave that sum's delta function a Gaussian's standard deviation of 1.2 meV, which is four spacings of the lower half of the modes. The modes have Bose–Einstein statistics, and the structure is frozen at every temperature. Anharmonicity, the long free paths of sound waves, any electrons' heat and a film's interfaces are left out.", "known_error": "It usually reads low, and it failed its check on films. For about 55 bulk oxide glasses at room temperature, it gave a median 0.8 of the measured value, and 0.65 to 1.1 for eight in ten. About a quarter of those were measured as diffusivities, which we multiplied by our own heat capacities. For 19 oxide and nitride films the median was 0.8 too, but that range was 0.5 to 1.6, and it predicted the changes between one laboratory's films no better than assuming none. In–Zn and In–Ga–Zn oxides read 0.45 to 0.75, and no oxide of Hf or Zr could be checked. Other temperatures are nearly unchecked, and the cold values can be much lower still, as Si₃N₄'s was at 100 K.", "at_300_k_w_per_m_k": 0.654, "along_x_y_and_z_at_300_k_w_per_m_k": [0.642, 0.66, 0.66], "by_temperature_w_per_m_k": {"100 K": 0.337, "150 K": 0.452, "200 K": 0.54, "250 K": 0.605, "300 K": 0.654, "400 K": 0.718, "500 K": 0.756, "600 K": 0.779}}, "dielectric_response": {"method": "Perturbation theory in r²SCAN+rVV10 by our DFT code, on a shifted 2×2×2 mesh, with the ions' part from the harmonic modes at Γ. One soft mode can dominate that part in a cell.", "known_error": "These weren't themselves checked against measurements. In 356 oxide cells both constants were a median 2% above those of a method in VASP, whose static constant erred by about 25% against measured oxides. That one was 1.6 to 1.8 times too high for five of nine films with much La or Zr, and only 0.4 to 0.6 of the four highest measured constants, those of Nb₂O₅, SrTa₂O₆, LaLuO₃ and a bismuth borate.", "electronic_dielectric_constant": 3.86, "static_dielectric_constant": 14.7, "mean_born_charges_e": {"Hf": 4.97, "O": -2.29, "Si": 3.59, "Ta": 5.63}}, "run_times": ["r²SCAN+rVV10 relaxation, perturbation theory with a field and Allen–Feldman sums in our DFT code (97 atoms): 751 s on 16 vCPUs (AMD EPYC)."]}